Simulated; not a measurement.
{"formula": "C15H12Cl2N2", "space_group": "P-1", "property": "effective masses", "method": {"name": "r²SCAN+rVV10 without spin–orbit coupling or phonons, as the bare bands' conductivity masses, averaged over each edge's carriers at 300 K", "program": "The DFT code and BoltzTraP2 26.3.1"}, "notes": ["A carrier's mass is the harmonic mean over directions.", "The distance to the next band is the least at one k-point, among the states within 0.1 eV of the edge.", "A density-of-states mass gives the effective density of states at 300 K, and can lie under the conductivity mass where a band isn't parabolic.", "Coordinates of k are in the reciprocal axes of the conventional cell.", "The remaining notes are on the crystal's structure and ground state.", "In a crystal of molecules, the gap in r²SCAN+rVV10 was typically 35 to 45% narrower than by G₀W₀ in our tests."], "caution": "Some of these results are doubtful; see the notes after them.", "structure": {"cell": {"a": 6.19, "b": 10.031, "c": 10.618, "alpha": 83.29, "beta": 77.44, "gamma": 80.1}, "sites": [["C", "2i", 0.0192, 0.2986, 0.3819], ["C", "2i", 0.033, 0.0421, 0.7465], ["C", "2i", 0.0466, 0.1337, 0.8471], ["C", "2i", 0.0416, 0.185, 0.4686], ["C", "2i", 0.0609, 0.3202, 0.0213], ["C", "2i", 0.1324, 0.7354, 0.9726], ["C", "2i", 0.1411, 0.8286, 0.0574], ["C", "2i", 0.1567, 0.3962, 0.3751], ["C", "2i", 0.1953, 0.1692, 0.55], ["C", "2i", 0.243, 0.1883, 0.8405], ["C", "2i", 0.2477, 0.2811, 0.9278], ["C", "2i", 0.3096, 0.3824, 0.4551], ["C", "2i", 0.3272, 0.2707, 0.5453], ["C", "2i", 0.4263, 0.0335, 0.6828], ["C", "2i", 0.4759, 0.2646, 0.6422], ["H", "2i", 0.0376, 0.9365, 0.7875], ["H", "2i", 0.0613, 0.8932, 0.5285], ["H", "2i", 0.0645, 0.3935, 0.0877], ["H", "2i", 0.102, 0.6895, 0.68], ["H", "2i", 0.1263, 0.9279, 0.2851], ["H", "2i", 0.295, 0.8684, 0.0533], ["H", "2i", 0.3473, 0.7485, 0.4055], ["H", "2i", 0.3996, 0.3241, 0.921], ["H", "2i", 0.4106, 0.4617, 0.4495], ["H", "2i", 0.4325, 0.9444, 0.7521], ["H", "2i", 0.4411, 0.3603, 0.6876], ["H", "2i", 0.4305, 0.9807, 0.3976], ["N", "2i", 0.2193, 0.0483, 0.6342], ["N", "2i", 0.4385, 0.1539, 0.7443], ["Cl", "2i", 0.1344, 0.5398, 0.2672], ["Cl", "2i", 0.371, 0.6823, 0.8579]], "relaxed_in": "r²SCAN+rVV10", "starting_structure": "a measured one from the Crystallography Open Database"}, "values": {"electron_mass_mₑ": 2.6, "electron_masses_by_direction_mₑ": {"at 10° from [11−1]": 1.7, "at 7° from [011]": 2.5, "at 17° from the normal to the bc plane": 6.2}, "electron_density_of_states_mass_mₑ": 3.6, "effective_density_of_conduction_states_at_300_K_per_cm3": 1.7e+20, "conduction_bottom_at": "near k = (0.22, −0.06, 0.11)", "distance_to_the_next_conduction_band_eV": 0.21, "hole_mass_mₑ": 7.0, "hole_masses_by_direction_mₑ": {"at 27° from the normal to the bc plane": 3.9, "at 2° from [101]": 6.6, "at 2° from the normal to the ac plane": 49}, "hole_density_of_states_mass_mₑ": 6.3, "effective_density_of_valence_states_at_300_K_per_cm3": 3.9e+20, "valence_top_at": "zone-boundary point k = (0.5, 0.5, 0)", "distance_to_the_next_valence_band_eV": 0.04}, "ground_state": {"method": "r²SCAN+rVV10", "program": "dft", "energy_above_hull_meV_per_atom": 295, "magnetic_order": "none"}, "notes_on_the_results": {"notes": ["HSE06 puts the valence top at zone-boundary point k = (0.5, 0, 0), so the holes' masses may differ from these."], "on_the_method": {"known_error": "We have no test on crystals of molecules or on bands as narrow as its holes', whose masses depend strongly on the functional, and whose real carriers often hop as small polarons."}}, "run_times": {"this_property": ["r²SCAN+rVV10 single point with band energies, 6 runs (62 atoms, 18 k-points): from 6 s (bands at 2 k-points) to 2.0 min (bands at 320 k-points) on 16 vCPUs, summing to 5.2 min.", "BoltzTraP2, band interpolation and Boltzmann transport (62 atoms, 6 bands, 526 irreducible k-points): 8 s on 4 vCPUs (AMD EPYC).", "Together these used 83 vCPU-minutes."]}}